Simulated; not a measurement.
{"film": "amorphous InGaZnO₄ of low density (5.53 g/cm³)", "defect": "one F in place of an O", "series": "F atoms in place of O in amorphous InGaZnO₄ of low density (5.53 g/cm³), from site to site", "method": "Plane-wave PAW DFT in our DFT code, at the one k-point (¼, ¼, ¼) and at the film's own fixed lattice. r²SCAN found the structures, with the middle of a smooth cutoff at 330 eV in the searches and then at 540 eV. HSE06, DD-PBE0 and HISS are single points at those structures, at 510 eV. DD-PBE0 has 1/ε∞ = 0.292 of exact exchange, by the film's calculated ε∞, and HISS is a double range-separated hybrid. An even number of electrons was relaxed without spin, and then tested for a lower magnetic state in r²SCAN, but not in the hybrids. \"HSE06, relaxed\" is no single point, but has each structure converged again in HSE06. At each charge DFT relaxed starting structures about the site. Where a first round of those gave a form of the wanted sort, with an even number of electrons, a learned potential proposed more. The lowest form of that sort was taken, which needn't be the lowest in the cell. Where hops were searched, it then settled, step by step, into any lower minimum that it reaches with its charge kept, either over less than 0.2 eV or, if that minimum is no hop away, by a way no higher than its lowest hop. The film wasn't annealed about it. At +1 it's the ion F⁻ at the chosen O's site, or within 2.5 Å of it. At −1, r²SCAN searched for a form that traps two further electrons on metals, of which one lies within 4.2 Å of that site or of the ion. Where there is none, or the level (+1/−1) lies over the conduction edge, it's a shallow donor as far as this search shows, and any such trap is at most metastable. Its starts had the ion at or beside its site, so that form and level are for an ion that has had no time to diffuse away. Parting into a neutral vacancy and a distant ion is often lower, and is estimated apart, where both were calculated. That adds the vacancy's formation energy to that of the added ion that is its cell's lowest in r²SCAN, with no interaction or barrier. Charge 0 wasn't searched, since all three traps of one electron that we tested gave it to the band in a larger cell. A formation energy has the Fermi level at the same method's conduction edge, counts F from ½F₂ and O from ½O₂ at rest, and has Kumagai and Oba's correction for a charge's images. A level (q/q′) is the Fermi level at which those charges' lowest forms tie. Unless they say otherwise, levels are counted from the same method's conduction edge in the perfect cell, with its atoms at rest, so a positive one is in the band. The valence edge is that cell's highest filled level, and a level under it means that the holes would rather be in the band. Two charges' forms may lie at different places, and what is calculated from both then includes the energy of that move. The edges are from a 2×2×2 mesh through Γ. Electrons that spread over more than a quarter of the atoms are the band's, and give no value. Atoms' charges and spins, lengths and harmonic wavenumbers are r²SCAN's, the last with all but the defect's own atoms held. A free energy adds the ideal gases, those atoms' modes and an O₂'s spin states, less the chosen O's three modes for each O of the film that those atoms include or replace, and no other change in the film's vibrations or edges. To see whether the glass itself had relaxed, each of r²SCAN's forms was undone and relaxed, which can miss a gain. A form one hop away wasn't, and may include one. It's the end of a hop that was recorded, and others may end lower. In, Ga and Zn count as bonded to O, F or N within 2.65, 2.35 and 2.5 Å, and to Cl within 0.35 more. Two anions are bonded within 2.1 Å, or 2.3 with Cl. A metal's count of O leaves out an added O₂. Its bond to O is broken or made if it passes that length by 0.15 Å on both sides. Coordinates are in Å from the middle of the defect's anions, or from the O that has most of a lone hole, as are a form's distances to the chosen site and to other forms. The film's change leaves out any atom that is added or taken out, with its bonds.", "film's_making": "The film is modelled by 8 cubic, periodic and stoichiometric cells of 168 atoms, with no surface and no hydrogen of their own. A learned potential cooled each from a melt, at 10 K/ps from 1,900 to 700 K, in a swollen box that it then released, which left it less dense, with wider voids. r²SCAN relaxed the cells to zero pressure, though a cube keeps a shear stress of about 1 GPa, and aged them: it put a vacancy (neutral, and +2) or a proton at each O, or a hydride beside each metal atom, relaxed, undid that and relaxed again, and kept any form that was over 0.04 eV lower with no O–O or metal–metal bond. A wider search can still find lower ones. A sputtered or ALD film isn't made so, and its structure may differ.", "known_errors": "At 30 sites of ten such defects in three compositions, r²SCAN's search was repeated with up to twice the starts and other random shakes. Of their 55 forms, 51 kept their energy within 0.05 eV. The other four differed by 0.3 to 0.5 eV (20 to 35% of r²SCAN's mean gap), two each way, so a search can miss a lower form. The two that fell were among the five traps beside F or Cl, so the level (+1/−1) may well be too high, there by 0.15 eV. In cells four times as large, relaxed again in r²SCAN at the lower cutoff and with no new search, 55 formation energies moved by 0.13 eV, and 39 levels by 0.12 (root mean squares; both about 9% of that gap). Those of charged added O, of two holes and of two trapped electrons moved by up to 0.5. At the same structures, 16 r²SCAN levels differed in VASP by 0.04 eV, and 47 formation energies by 0.08 (root mean squares; 3 and 6% of that gap). From each method's conduction edge, 27 two-electron levels of added O, and of N, F or Cl in an O's place, lay on average 0.60 eV higher in r²SCAN than in the RPA with G₀W₀'s edge, and 0.42 higher in HSE06 (20 and 14% of G₀W₀'s gap). DD-PBE0's and HISS's differed from the RPA's by 2 and 4% of it (root mean squares).", "lab_check": "No energy or level of this defect in an amorphous film was compared with a measurement, so those and their trends with composition are unchecked. In crystals, the enthalpies of making ZnF₂ and GaF₃ from their metals' oxides and F₂, with O₂ given off, were compared with measured ones, at 298 K and with r²SCAN's harmonic modes. HSE06's were 2.5% off (0.05 eV for each F; a root mean square), within our bar of 0.2 eV, r²SCAN's and DD-PBE0's 3%, and HISS's 6%. In crystalline In₂O₃ and ZnO, r²SCAN's search found no form that traps further electrons. That agrees with measured films of In₂O₃ and (Mg,Zn)O, in which F is a shallow donor, though most of their F gives no carrier. HSE06's gap of amorphous InGaZnO₄ is 21% under measured ones, and DD-PBE0's and HISS's are 8 to 9% over.", "cell": {"atoms": "In24 Ga24 Zn24 O96", "side_Å": 13.09, "film's_density_g/cm³": 5.53}, "site": "cell 5, site 166 (GaZn3), an O that was chosen at random, apart from its cell's others", "that_O_in_the_perfect_film": {"its_metals_(and_how_many_O_each_has)": "Ga at 1.91 Å (5 O), Zn at 2.01 Å (4 O), Zn at 2.03 Å (4 O), Zn at 2.19 Å (5 O)", "Bader_charge_e": -1.29, "electron's_potential_energy_over_the_mean_at_O_eV": -0.23, "atoms_within_3.5_Å_of_it_xyz": "O 0.00 0.00 0.00; Ga 0.66 -0.22 1.78; Zn -0.28 -1.86 -0.71; Zn -0.96 1.65 0.69; Zn 0.90 1.10 -1.66; O 2.53 0.45 1.22; O -1.19 -0.80 2.51; O 0.13 1.46 2.51; O -2.82 0.94 0.54; O 0.26 0.03 -3.13; O 1.88 2.53 -0.72; Zn -2.86 -0.73 1.41; O 1.33 -2.41 -1.82; O 0.19 -3.33 0.49; O -1.54 -2.03 -2.24"}, "cell's_gap_eV": {"r²SCAN": 1.24, "HSE06": 2.42, "DD-PBE0": 3.53, "HISS": 3.3, "HSE06, relaxed": 2.49}, "calculated_static_permittivity_in_the_correction": 11.0, "charges": [{"charge": "+1", "starting_structures": "24", "it_is": "a fluoride ion", "its_anions": [{"atom": "F", "its_metals_(and_how_many_O_each_has)": "Ga at 1.92 Å (4 O), Zn at 2.09 Å (3 O)", "Bader_charge_e": -0.78}], "from_the_chosen_site_Å": 0.24, "film's_change": {"furthest_move": "Zn by 1.39 Å", "move_over_0.5_Å": "2 Zn", "bonds_broken": "1 Zn–O", "bonds_made": "2 Zn–O"}, "atoms_within_3.5_Å_xyz": "F 0.00 0.00 0.00; Ga 0.69 -0.39 1.75; Zn -0.99 1.65 0.81; Zn 0.93 1.14 -2.08; O 2.50 0.24 1.11; O 0.14 1.30 2.44; O -1.10 -0.99 2.41; O -2.72 0.76 0.45; O 1.89 2.35 -0.86; Zn -2.75 -0.95 1.24; O 0.27 -0.23 -3.24", "its_own_atoms'_wavenumbers_cm⁻¹": [378, 273, 191], "formation_energy_eV": {"r²SCAN": -1.28, "HSE06": -1.07, "DD-PBE0": -0.63, "HISS": -0.73, "HSE06, relaxed": -1.03}, "of_which_the_images'_correction_in_r²SCAN_eV": 0.11, "to_add_for_a_free_energy_eV": {"against": "1 bar of F₂ and 0.2 bar of O₂", "100 °C": -0.06}}, {"charge": "−1", "starting_structures": "42, of which 23 shared their charge with a band, or had no bond to hold it", "it_is": "a fluoride ion, with two electrons trapped near it", "its_anions": [{"atom": "F", "its_metals_(and_how_many_O_each_has)": "Ga at 1.98 Å (4 O), Zn at 2.07 Å (3 O), Zn at 2.43 Å (4 O)", "Bader_charge_e": -0.8}], "trapped_electrons": {"of_the_highest_filled_level": "Zn with 3 O has 19% (and gains 0.45 e), Zn with 3 O has 13% (and gains 0.30 e), In with 4 O has 7% (and gains 0.25 e)", "closest_of_those_metals": "Zn–Zn at 2.66 Å, against 3.53 in the perfect film"}, "from_the_chosen_site_Å": 0.33, "film's_change": {"furthest_move": "Zn by 0.94 Å", "move_over_0.5_Å": "3 Zn", "bonds_broken": "1 Zn–O", "bonds_made": "1 Zn–O"}, "atoms_within_3.5_Å_xyz": "F 0.00 0.00 0.00; Ga 0.65 -0.46 1.82; Zn -1.21 1.47 0.83; Zn 0.83 1.06 -2.03; O 2.43 0.14 1.17; O 0.03 1.21 2.48; Zn -0.65 -2.60 -0.96; O -1.10 -1.12 2.40; Zn -2.34 -1.56 0.81; O -2.86 0.50 0.52; O 1.89 2.27 -0.84; O 1.19 -2.47 -1.61; O 0.15 -0.25 -3.29; O -1.09 3.20 0.20; Ga 2.90 1.86 0.63", "its_own_atoms'_wavenumbers_cm⁻¹": [325, 284, 186], "trapped_electrons'_Kohn–Sham_level_from_the_conduction_edge_eV": {"r²SCAN": 0.09, "HSE06": -0.32, "DD-PBE0": -1.2, "HISS": -0.64, "HSE06, relaxed": -0.5}, "formation_energy_eV": {"r²SCAN": 0.03, "HSE06": -0.12, "DD-PBE0": -0.53, "HISS": -0.28, "HSE06, relaxed": -0.17}, "of_which_the_images'_correction_in_r²SCAN_eV": 0.13, "to_add_for_a_free_energy_eV": {"against": "1 bar of F₂ and 0.2 bar of O₂", "100 °C": -0.07}}], "between_the_charges'_forms_in_r²SCAN_Å": {"+1 and −1": 0.2}, "levels_from_the_conduction_edge_eV": {"(+1/−1)": {"r²SCAN": 0.66, "HSE06": 0.47, "DD-PBE0": 0.05, "HISS": 0.23, "HSE06, relaxed": 0.43}}, "stablest_of_these_charges_at_the_conduction_edge,_before_any_hop": {"r²SCAN": "+1", "HSE06": "+1", "DD-PBE0": "+1", "HISS": "+1", "HSE06, relaxed": "+1"}, "those_methods_agree_on_it": true, "formation_energy_of_this_site's_bare_vacancy,_before_any_settling_elsewhere,_by_charge_eV": {"+2": {"r²SCAN": 3.32, "HSE06": 3.58, "DD-PBE0": 4.51, "HISS": 4.45, "HSE06, relaxed": 3.64}, "0": {"r²SCAN": 3.89, "HSE06": 3.8, "DD-PBE0": 3.9, "HISS": 4.24, "HSE06, relaxed": 3.78}}, "energy_of_filling_it_from_½F₂,_with_electrons_at_the_conduction_edge_eV": {"from charge 0 to +1": {"r²SCAN": -5.17, "HSE06": -4.86, "DD-PBE0": -4.52, "HISS": -4.97, "HSE06, relaxed": -4.81}, "from charge +2 to +1": {"r²SCAN": -4.6, "HSE06": -4.64, "DD-PBE0": -5.14, "HISS": -5.18, "HSE06, relaxed": -4.67}}, "if_it_parts_into_that_vacancy_and_a_distant_ion": {"added_ions_compared_in_this_cell": 2}, "notes": ["At charge −1, in r²SCAN, the highest filled level lies over the conduction edge or within 0.3 eV of it, so in a larger cell the band may take its electrons.", "In r²SCAN, HSE06, DD-PBE0, HISS and relaxed HSE06 it's a shallow donor here, unless the ion can leave its site behind, and this form at −1 is at most metastable."], "note_on_the_runs": "A run of rough relaxations has up to four, with the time of all and the steps of the longest.", "run_times": ["rough r²SCAN relaxations of a search, in our DFT code, 29 runs (168 atoms): 89 to 1,721 s each on 4 vCPUs (AMD EPYC, Intel Xeon).", "relaxations with a learned potential, and not DFT (168 atoms): 7 s on one shared H100.", "r²SCAN relaxation and single point, in our DFT code, 5 runs (168 atoms): 182 to 534 s each on 8 vCPUs (AMD EPYC, Intel Xeon).", "single points in HSE06, DD-PBE0, HISS, with the search for lower states, in our DFT code, 2 runs (168 atoms): 45 to 54 s each on one H100.", "HSE06 relaxation and single point, in our DFT code, 2 runs (168 atoms): 27 to 38 s each on one H100.", "r²SCAN force constants by finite differences, in our DFT code, 3 runs (168 atoms): 184 to 238 s each on 8 vCPUs (AMD EPYC).", "the molecule F₂ in each method, with its modes, in our DFT code (2 atoms): 455 s on 8 vCPUs (Intel Xeon).", "the molecule O₂ in each method, in our DFT code (2 atoms): 229 s on 8 vCPUs (AMD EPYC).", "rough r²SCAN relaxations of a search, in our DFT code (168 atoms): 53 s on 8 vCPUs (AMD EPYC).", "single points in HSE06, DD-PBE0, HISS, with the search for lower states, in our DFT code (168 atoms): 41 s on one H200.", "HSE06 relaxation and single point, in our DFT code (168 atoms): 25 s on one H200.", "single points in r²SCAN, HSE06, DD-PBE0, HISS, with the search for lower states, in our DFT code (168 atoms): 127 s on one H200.", "single points in HSE06, with the search for lower states, in our DFT code (168 atoms): 36 s on one H200."]}